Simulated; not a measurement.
{"material": "amorphous Ge₂₄Te₇₆", "family": "selector and phase-change alloys", "design": {"base": "Te", "second": "Ge", "second_percent": 24, "third": null, "third_percent": 0, "fourth": null, "fourth_percent": 0}, "nominal_atomic_percent": {"Ge": 24.0, "Te": 76.0}, "method": "A learned potential (a NEP) cooled 6 melts of about 100 atoms (starting temperature 1200 K) at 0.7 K/ps, under 0.3 GPa, and another, PET-MAD, annealed them. r²SCAN+rVV10 then relaxed each glass's atoms and volume at 0 K. The melts were cooled under a load, which was chosen to bring six trial glasses near their measured densities. So fast a quench leaves more disorder than a real glass has, and the composition may really crystallise or unmix. VASP then calculated the cells in r²SCAN+rVV10 at one k-point, without spin. A cell counts as relaxed if no force is over 0.15 eV/Å. A learned potential proposes how the ions follow a strain or a field, and directions in which it slides are pinned. That can leave one cell's modulus a fifth too high. The moduli are Voigt's averages, an upper bound. Neighbours are counted within 0.4 Å of the sum of their covalent radii but not across four-membered rings, and their means are over the atoms. The mean bond length averages each kind of bond's median. The formation energy is from the elements' crystals and molecules, whose runs had their own cutoff and k-meshes, with no correction. The electrons' responses are plain r²SCAN's. The spectrum is of independent electrons on a finer mesh, with the empty bands raised by HSE06's shift. Tauc's line is fitted where α is 100,000 to 400,000 per cm. The index is at 1550 nm, from that spectrum alone. The index leaves out the defects' absorption, below the Tauc gap or under 0.25 eV in r²SCAN. A nearly gapless cell's index can be a fifth from the others'.", "check_against_measurements": {"summary": "Against measurements on chalcogenide films and glasses, this method's mean error, and its root-mean-square error in a change, were: density 3% low and 4% (32 cases, and 1 with no value); Young's modulus 14% low and 20% (32 cases); index 7% high and 11% (18 cases); dielectric constant κ 4% high and 24% (8 cases, and 2 with no value); Tauc gap 22% low and 29% (27 cases). Over amorphous materials of all sorts, they were 1% high and 2% for 50 bond lengths, and 1% high and 13% for 53 coordination numbers. Between like materials the Tauc gap did no better than predicting no change. There were too few cases to judge dielectric constant κ. No formation energy or thermal conductivity was compared.", "properties": {"density": {"bar": "met", "least_change_taken_as_resolved": "10%"}, "Young's modulus": {"bar": "missed, with an error in a change of 20%, against a bar of 13% and 44% for predicting no change", "least_change_taken_as_resolved": "22%"}, "refractive index": {"bar": "missed, with an error in a change of 11%, against a bar of 3.5% and 22% for predicting no change", "least_change_taken_as_resolved": "13%"}, "mean bond length": {"bar": "missed, with an error in a change of 2.7% among films, against a bar of 2% and 22% for predicting no change", "least_change_taken_as_resolved": "4%"}, "mean coordination number": {"bar": "missed, with an error in a change of 13% (15% among films), against a bar of 10% and 69% for predicting no change", "least_change_taken_as_resolved": "17%"}}, "failed": {"Tauc gap, between like materials": "an error in a change of 29%, against a bar of 9% and 24% for predicting no change"}}, "remarks": ["Tauc's line is fitted to the cells' mean r²SCAN spectrum of independent electrons, raised by that much, where α is 100,000 to 400,000 cm⁻¹."], "density_g_per_cm3": {"mean": 5.318, "standard_error": 0.037, "cells": 6}, "youngs_modulus_gpa": {"mean": 18.153, "standard_error": 0.841, "cells": 6}, "refractive_index": {"mean": 4.216, "standard_error": 0.135, "cells": 4}, "static_dielectric_constant": {"mean": 26.52, "standard_error": 3.237, "cells": 4}, "tauc_gap_ev": {"mean": 0.671, "standard_error": 0.045, "cells": 4}, "mean_coordination": {"mean": 2.557, "standard_error": 0.012, "cells": 6}, "mean_bond_length_angstrom": {"mean": 2.695, "standard_error": 0.005, "cells": 6}, "formation_energy_ev_per_atom": {"mean": 0.074, "standard_error": 0.002, "cells": 6}, "reuss_lower_bound_on_youngs_modulus_gpa": 16.261, "neighbours": {"Ge": {"Ge": {"number": 0.139, "median_distance_angstrom": 2.497}, "Te": {"number": 3.646, "median_distance_angstrom": 2.637}}, "Te": {"Ge": {"number": 1.151, "median_distance_angstrom": 2.637}, "Te": {"number": 1.018, "median_distance_angstrom": 2.834}}}, "spectrum": {"note": "Near and below the gap it includes the defect states that so fast a quench leaves.", "photon_energy_ev": [0.2, 0.7, 1.2, 1.7, 2.2, 2.7, 3.2, 3.7], "epsilon_2": [0.0, 1.083, 6.94, 12.437, 14.596, 14.55, 12.654, 10.935]}, "notes_on_the_results": {"remarks": ["HSE06's highest filled and lowest empty levels at Γ, which may be a defect's, lie 0.60, 0.93, 0.76, 0.84 eV apart in the cells. It puts the six levels on each side of the gap 0.34 eV further apart, on average, than r²SCAN does.", "The cells' own indices are 4.608, 4.048, 4.115, 4.081, and those cells' mean density is 5.297 g/cm³.", "These cells' mean spectrum absorbs at the index's wavelength (α is about 20,000 cm⁻¹), so that figure is the real part."]}, "run_times": ["melt and quench on a learned NEP in LAMMPS, and an anneal on PET-MAD-S 1.6, 6 runs (100 atoms): 872 to 1,096 s each on 4 vCPUs (AMD EPYC).", "r²SCAN+rVV10 relaxation in VASP, 6 runs (100 atoms): 764 to 2,075 s each on 16 vCPUs (AMD EPYC, Intel Xeon).", "r²SCAN response to a field in VASP, 4 runs (100 atoms): 1,755 to 3,800 s each on 16 vCPUs (AMD EPYC, Intel Xeon).", "r²SCAN+rVV10 force constants in VASP, 4 runs (100 atoms): 500 to 889 s each on 16 vCPUs (AMD EPYC, Intel Xeon).", "r²SCAN+rVV10 elastic constants in VASP, 6 runs (100 atoms): 815 to 1,990 s each on 16 vCPUs (AMD EPYC, Intel Xeon).", "HSE06 levels in VASP, 4 runs (100 atoms): 275 to 315 s each on 16 vCPUs (AMD EPYC, Intel Xeon).", "r²SCAN optical spectrum in VASP, 4 runs (100 atoms): 399 to 823 s each on 16 vCPUs (AMD EPYC, Intel Xeon)."]}